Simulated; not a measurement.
{"formula": "Sr3Ce2HfP6", "space_group": "C2/m", "property": "band gap", "method": {"name": "HSE06, without phonons or spin–orbit coupling, but for the values that name the coupling", "program": "dft", "known_error": "In our three tests on gaps that end in an empty f level, HSE06 without spin–orbit coupling lay 0 to 1.1 eV above the measured optical gap."}, "notes": ["The change that spin–orbit coupling makes to the gap is from HSE06 made self-consistent with it.", "Coordinates of k are in the reciprocal axes of the conventional cell.", "The remaining notes are on the crystal's structure and ground state.", "r²SCAN leaves the 4f electron of trivalent Ce at the Fermi level, which can make an insulator a metal. A partly filled 4f shell has several states in r²SCAN, and a calculation can end in one that is up to 0.1 eV per atom above the lowest."], "caution": "The crystal's structure or ground state is in some doubt; see the notes after the results.", "structure": {"cell": {"a": 7.104, "b": 12.306, "c": 7.289, "beta": 109}, "sites": [["Sr", "2a", 0, 0, 0], ["Sr", "4g", 0, 0.3315, 0], ["Ce", "4h", 0, 0.1663, 0.5], ["Hf", "2d", 0, 0.5, 0.5], ["P", "4i", 0.2531, 0, 0.7149], ["P", "8j", 0.2309, 0.3405, 0.7144]], "relaxed_in": "r²SCAN+rVV10", "starting_structure": "a calculated one from the Alexandria database"}, "values": {"band_gap_eV": 0.77, "gap_type": "indirect", "valence_top_at": "Γ", "conduction_bottom_at": "zone-boundary point k = (0, 1, 0)", "least_direct_gap_eV": 1.23, "least_direct_gap_at": "zone-boundary point k = (0.5, 0.5, −0.5)", "band_gap_with_spin_orbit_eV": 0.77, "least_direct_gap_with_spin_orbit_eV": 1.17}, "ground_state": {"method": "r²SCAN+rVV10", "program": "dft", "energy_above_hull_meV_per_atom": 10, "band_gap_eV": 0.64, "band_gap_with_spin_orbit_eV": 0.62, "magnetic_order": "none"}, "notes_on_the_results": {"notes": ["The remaining notes are on the crystal's structure and ground state.", "Its Ce comes out tetravalent, with no moment, which is doubtful in a compound without N, O, F or Cl: in our tests Ce was trivalent in all 30 such compounds that had a gap and a measured structure, though most of their formulas ask for that. So the real crystal, if it exists, may have moments on Ce, and then a narrower gap or none, whatever the method's usual error."]}, "run_times": {"this_property": ["HSE06 single point with band energies, 2 runs (12 atoms, bands at 2 k-points): 84 s (18 k-points) and 1.8 min (4×4×4 k-mesh) on 16 vCPUs.", "HSE06+SOC single point with band energies (12 atoms, 18 k-points, bands at 2 k-points): 7.3 min on 16 vCPUs (Intel Xeon).", "Together these used 2.8 vCPU-hours."]}}